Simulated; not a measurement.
{"formula": "Mg3(AsO4)2", "space_group": "Cmce", "property": "spin–orbit splittings at the band edges", "method": {"name": "r²SCAN with spin–orbit coupling", "program": "dft", "known_error": "In our tests on 11 semiconductors with no atom heavier than tellurium, r²SCAN's split-off energies were typically 5% under the measured ones (in Carrier and Wei, arXiv:cond-mat/0403409), while its gaps are usually too narrow, and its spin splittings have had only one test against measurement (Sakano et al., arXiv:1205.3005)."}, "notes": ["The bands, and so the gap, were made self-consistent with spin–orbit coupling, with no atom moved.", "The crystal has an inversion, which with time reversal keeps every level twofold, so no band's spins are split.", "Coordinates of k are in the reciprocal axes of the conventional cell.", "The remaining notes are on the crystal's structure and ground state.", "The gap in r²SCAN is typically 20 to 30% too narrow, by our tests."], "caution": "The crystal's structure or ground state is in some doubt; see the notes after the results.", "values": {"r²SCAN_gap_without_the_coupling_eV": 3.84, "r²SCAN_gap_with_the_coupling_eV": 3.84, "valence_top_at": "zone-boundary point k = (0, 1, 0)", "conduction_bottom_at": "Γ", "valence_spin_splitting_meV": 0, "valence_spin_splitting_coefficient_α_eV_Å": 0, "conduction_spin_splitting_meV": 0, "conduction_spin_splitting_coefficient_α_eV_Å": 0}, "structure": {"cell": {"a": 6.02, "b": 11.293, "c": 8.195}, "sites": [["Mg", "4a", 0, 0, 0], ["Mg", "8e", 0.25, 0.1391, 0.25], ["As", "8f", 0, 0.1208, 0.6156], ["O", "8f", 0, -0.0004, 0.251], ["O", "8f", 0, 0.2457, 0.7275], ["O", "16g", 0.2314, 0.1187, 0.5001]], "relaxed_in": "r²SCAN", "starting_structure": "a calculated one from the Materials Project"}, "ground_state": {"method": "r²SCAN", "program": "dft", "energy_above_hull_meV_per_atom": 6, "magnetic_order": "none"}, "notes_on_the_results": {"notes": ["Without the coupling, neither edge is a threefold level that lies clear of the other bands, so no split-off energy is given.", "The remaining notes are on the crystal's structure and ground state.", "The crystal lies 6 meV per atom above another structure of this formula, one from the Materials Project in space group I-4."]}, "run_times": {"this_property": ["r²SCAN+SOC single point with band energies (26 atoms, 45 k-points, with a search for the band edges over many further k-points): 24 s on 16 vCPUs (Intel Xeon)."]}}